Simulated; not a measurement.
{"reaction": "WCl5(OMe2) → WCl5 + Me2O", "what": "Loss of OMe2 from pentachloro(dimethyl ether)tungsten as a neutral molecule, in the gas", "ligands": {"OMe2": "dimethyl ether"}, "about": "Each species is calculated as one uncharged molecule in vacuum, in its lowest form found, whatever its form in a real solid, liquid or vapour. Molecules are chosen to fill series, and some have never been made.", "series": ["Loss of OMe2 from MCl5(OMe2) as a neutral molecule, in the gas", "Loss of L from WCl5L as a neutral molecule, in the gas"], "method": {"program": "The DFT code, in Gaussian basis sets, with all electrons and scalar relativity (X2C).", "structures": "Shapes, conformers and spins were searched with the learned potential OrbMol-v2. The lowest few of each spin were then relaxed in PBE0-D3(BJ), which also gave the harmonic vibrations. That used x2c-TZVPPall on C and H, and the energies' basis on other atoms.", "energies": "Single points on those structures, each with a search for lower electronic states, in x2c-TZVPPall (quadruple zeta from K on) with added diffuse functions, and with no counterpoise correction. Open shells are unrestricted, and so is a singlet where that lowers it. Each species has the spin that is lowest in ωB97M-V, which is the main method. ωB97M(2) is a double hybrid. Its second-order term can fail badly for a partly filled d shell, above all in the first row.", "CCSD(T)": "On restricted Hartree–Fock orbitals, in x2c-TZVPPall, plus MP2's change on going to x2c-QZVPPall with added diffuse functions. Hf to Hg instead have cc-pwCVTZ-PP and cc-pwCVQZ-PP, with core potentials. The valence is correlated, with any shells just under it, and the rest is frozen. It isn't extrapolated to a complete basis.", "thermal_terms": "An ideal gas at 1 bar, of rigid rotors with PBE0-D3(BJ)'s unscaled harmonic vibrations. The entropy of modes under about 100 cm⁻¹ is damped by Grimme's formula. Only one conformer counts, so entropies and free energies of floppy molecules are rough. All the methods share these terms, and the spin–orbit shift.", "charges_and_bond_orders": "Intrinsic charges and spin populations come from the DFT code's own form of intrinsic atomic orbitals, and bond orders are Wiberg–Mayer indices in similar orbitals.", "spin_orbit_coupling": "Its shift is that of self-consistent two-component PBE0, in a triple-zeta basis with spin–orbit core potentials on heavy atoms. A light degenerate radical has its first-order lowering instead, and a free F, Cl or Br atom has its hydride's shift plus that lowering (an atom's from the DFT code's built-in PBE atom)."}, "check_against_measurements": "On 25 measured binding enthalpies of neutral ligands (mostly CO on transition metals, and amines and ethers on group 13), ωB97M-V is off by a mean of 13 kJ/mol (12%), and misses the marks that were set beforehand. Its changes between like molecules are 52% off, and 23 of the 27 clear ones have the right sign. The other methods' mean errors are PBE0-D3(BJ) 14% (a miss), r²SCAN-D4 17% (a miss), ωB97M(2) 27% (a miss), CCSD(T) 9.9% on 18. CCSD(T)'s leaves out 2 cases with a free Cu atom or opposed spins, withheld by a rule made after this check showed that such values can be far off.", "check_of_the_search": "Of 139 random reactions that were searched again, with 2.5 times the effort and other random starts, 0 of 263 species and 2 of 32 saddles came out over 4 kJ/mol lower. The largest fall in a barrier was 41 kJ/mol (13%). The reaction enthalpies moved by a mean of 0.1 kJ/mol (0.04%). That leaves out 1 whose repeat hadn't ended.", "doubts": ["WCl5 has a degenerate ground state, whose spin–orbit lowering (about 13 kJ/mol to first order) is treated only roughly, and may be missed in part or wholly. Every method shares that error."], "products_less_reactants": {"enthalpy_at_298_K_kJ_per_mol": {"ωB97M-V": 77.4, "PBE0-D3(BJ)": 69.1, "r²SCAN-D4": 73.0, "ωB97M(2)": 81.1, "CCSD(T)": 77.9}, "agreement": "The 5 values agree on its sign. They span 12 kJ/mol, or 15% of ωB97M-V's.", "its_parts_kJ_per_mol": {"ωB97M-V electronic energy": 87.3, "spin–orbit shift": -2.0, "PBE0-D3(BJ) zero-point energy": -7.5, "heating to 298 K": -0.3}, "PBE0-D3(BJ)_entropy_at_298_K_J_per_mol_K": 159, "ωB97M-V_Gibbs_energy_at_1_bar_kJ_per_mol": {"298 K": 30, "500 K": -3, "700 K": -34}, "D3(BJ)_dispersion's_part_of_PBE0's_value_kJ_per_mol": 23.8}, "the_broken_bond_in_PBE0-D3(BJ)": {"ligand": "OMe2", "distances_Å": {"W–O": 2.19}, "bond_order": 0.33, "relaxed_force_constant_N_per_m": 104, "ligand's_intrinsic_charge_e": 0.21, "ligand's_Bader_charge_e": 0.1, "electronic_energy_to_part_the_unrelaxed_fragments_kJ_per_mol": 147, "their_relaxation_afterwards_kJ_per_mol": {"the rest": -61, "the ligand": -6}}, "ceilings_on_the_rate": {"method": "A rough ceiling, as no path was searched: the equilibrium constant, times the rate at which the two products would rejoin if every collision of hard spheres 5 Å across did so, and at most kT/h. A barrier to rejoining, a change of spin or the need to line up makes the real rate lower, perhaps by powers of ten. It's the forward rate alone, in the high-pressure limit, so a small molecule at a reactor's pressure can be far slower, and a surface far faster. The rates aren't checked against measurements, and an error of 10 kJ/mol changes one 8-fold at 300 °C. The methods share their entropies, whose error can be tenfold too, and isn't in the spread.", "200 °C": {"log10_of_the_rate_per_s": {"ωB97M-V": 9.6, "PBE0-D3(BJ)": 10.5, "r²SCAN-D4": 10.1, "ωB97M(2)": 9.2, "CCSD(T)": 9.5}, "spread_across_methods_in_powers_of_ten": 1.3, "in_ωB97M-V": {"set_by": "the products' parting", "ΔH_kJ_per_mol": 75, "log10_of_the_prefactor_of_exp(−ΔH/RT)_per_s": 17.8}}, "300 °C": {"log10_of_the_rate_per_s": {"ωB97M-V": 11.0, "PBE0-D3(BJ)": 11.8, "r²SCAN-D4": 11.4, "ωB97M(2)": 10.7, "CCSD(T)": 11.0}, "spread_across_methods_in_powers_of_ten": 1.1, "in_ωB97M-V": {"set_by": "the products' parting", "ΔH_kJ_per_mol": 73, "log10_of_the_prefactor_of_exp(−ΔH/RT)_per_s": 17.7}}, "400 °C": {"log10_of_the_rate_per_s": {"ωB97M-V": 12.0, "PBE0-D3(BJ)": 12.7, "r²SCAN-D4": 12.4, "ωB97M(2)": 11.7, "CCSD(T)": 12.0}, "spread_across_methods_in_powers_of_ten": 0.9, "in_ωB97M-V": {"set_by": "the products' parting", "ΔH_kJ_per_mol": 72, "log10_of_the_prefactor_of_exp(−ΔH/RT)_per_s": 17.6}}}, "species": [{"species": "WCl5(OMe2)", "name": "pentachloro(dimethyl ether)tungsten", "formula": "C2H6Cl5OW", "spin": "doublet", "⟨S²⟩_in_ωB97M-V": 0.754, "starts_relaxed": {"by the learned potential": 40, "by DFT, until clearly higher": 1}, "in_PBE0-D3(BJ)": {"bonds_to_the_centre": [{"ligand": "Cl", "count": 4, "distances_Å": {"W–Cl": 2.304}, "bond_order": 0.87, "relaxed_force_constant_N_per_m": 115, "ligand's_intrinsic_charge_e": -0.32}, {"ligand": "Cl", "count": 1, "distances_Å": {"W–Cl": 2.25}, "bond_order": 1.04, "relaxed_force_constant_N_per_m": 270, "ligand's_intrinsic_charge_e": -0.23}, {"ligand": "OMe2", "count": 1, "distances_Å": {"W–O": 2.19}, "bond_order": 0.33, "relaxed_force_constant_N_per_m": 104, "ligand's_intrinsic_charge_e": 0.21}], "angles_degrees": {"Cl–W–Cl": [88, 89, 91, 94, 172], "Cl–W–O": [85, 86, 87, 179]}, "centre's_charge_e": {"intrinsic": 1.3, "Bader": 2.42}, "centre's_intrinsic_spin_population": 0.84, "dipole_moment_D": 5.7, "highest_filled_level_eV": -6.56, "orbital_gap_eV": 2.38, "zero_point_energy_kJ_per_mol": 234.1, "entropy_at_298_K_J_per_mol_K": 512, "strongest_harmonic_infrared_bands_[cm⁻¹,km/mol]": [[360, 304], [403, 48], [928, 135], [1086, 58], [3063, 49]], "atoms_Å": "W 0.000 0.000 0.000; Cl -0.249 1.251 -1.919; Cl -0.068 -1.218 1.959; Cl 2.238 -0.133 -0.189; Cl -0.390 -1.905 -1.232; Cl 0.052 1.917 1.280; C -2.989 -0.947 0.654; O -2.181 0.125 0.159; C -2.894 1.365 0.136; H -2.443 -1.871 0.506; H -3.920 -0.965 0.086; H -3.188 -0.792 1.715; H -3.829 1.213 -0.405; H -2.279 2.094 -0.379; H -3.090 1.691 1.159"}}, {"species": "WCl5", "name": "tungsten pentachloride", "formula": "Cl5W", "spin": "doublet", "⟨S²⟩_in_ωB97M-V": 0.755, "starts_relaxed": {"by the learned potential": 16, "by DFT, until clearly higher": 6}, "in_PBE0-D3(BJ)": {"bonds_to_the_centre": [{"ligand": "Cl", "count": 2, "distances_Å": {"W–Cl": 2.3}, "bond_order": 0.88, "relaxed_force_constant_N_per_m": 226, "ligand's_intrinsic_charge_e": -0.32}, {"ligand": "Cl", "count": 2, "distances_Å": {"W–Cl": 2.233}, "bond_order": 1.04, "relaxed_force_constant_N_per_m": 250, "ligand's_intrinsic_charge_e": -0.21}, {"ligand": "Cl", "count": 1, "distances_Å": {"W–Cl": 2.219}, "bond_order": 1.07, "relaxed_force_constant_N_per_m": 264, "ligand's_intrinsic_charge_e": -0.18}], "angles_degrees": {"Cl–W–Cl": [89, 91, 116, 122, 177]}, "centre's_charge_e": {"intrinsic": 1.24, "Bader": 2.3}, "centre's_intrinsic_spin_population": 0.86, "dipole_moment_D": 0.67, "highest_filled_level_eV": -6.97, "orbital_gap_eV": 2.32, "zero_point_energy_kJ_per_mol": 17.0, "entropy_at_298_K_J_per_mol_K": 407, "strongest_harmonic_infrared_bands_[cm⁻¹,km/mol]": [[120, 22], [369, 156], [397, 149], [417, 9], [426, 81]], "atoms_Å": "W 0.000 0.000 0.000; Cl 0.737 0.326 -2.154; Cl -2.106 0.159 -0.725; Cl -0.787 -0.233 2.148; Cl 1.057 -1.947 0.122; Cl 0.979 1.917 0.596"}}, {"species": "Me2O", "name": "dimethyl ether", "formula": "C2H6O", "smiles": "COC", "spin": "singlet"}], "run_times": ["search over shapes, conformers and spins, with the learned potential OrbMol-v2, 3 runs (6 to 15 atoms): 13 to 84 s each on 4 vCPUs (AMD EPYC).", "PBE0-D3(BJ) relaxations and vibrations, in the DFT code (15 atoms): 2,031 s on 8 vCPUs (Intel Xeon).", "single points in four functionals, with PBE0's charges and bond orders, in the DFT code (15 atoms): 398 s on 8 vCPUs (AMD EPYC).", "PBE0-D3(BJ) relaxations and vibrations, in the DFT code, 2 runs (6 to 9 atoms): 11 to 1,772 s each on 4 vCPUs (AMD EPYC).", "single points in four functionals, with PBE0's charges and bond orders, in the DFT code, 2 runs (6 to 9 atoms): 22 to 186 s each on 4 vCPUs (AMD EPYC).", "PBE0 single points without and with spin–orbit coupling, in the DFT code (15 atoms): 185 s on 8 vCPUs (AMD EPYC).", "CCSD(T) in a triple-zeta basis, and MP2 in a quadruple-zeta one, in the DFT code (15 atoms): 161 s on one H200.", "PBE0 single points without and with spin–orbit coupling, in the DFT code, 2 runs (6 to 9 atoms): 4 to 89 s each on 4 vCPUs (AMD EPYC).", "CCSD(T) in a triple-zeta basis, and MP2 in a quadruple-zeta one, in the DFT code (6 atoms): 639 s on 16 vCPUs (AMD EPYC).", "CCSD(T) in a triple-zeta basis, and MP2 in a quadruple-zeta one, in the DFT code (9 atoms): 9 s on 8 vCPUs (AMD EPYC).", "PBE0-D3(BJ) single points of the two unrelaxed fragments, in the DFT code (6 atoms): 32 s on 8 vCPUs (AMD EPYC)."]}